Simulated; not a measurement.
{"formula": "NaLa2PtO6", "space_group": "P2_1/c", "property": "electric field gradients and quadrupole couplings", "method": {"name": "r²SCAN", "program": "dft", "known_error": "In our tests on 74 crystals, none a known magnet or with a U, 83 quadrupole couplings lay typically 10% from the measured ones, but small ones can be far off, and in four salts with nearly degenerate d orbitals Fe's Mössbauer splittings were mostly 1.6 to 3 times too large."}, "notes": ["The gradients are for atoms at rest. Vzz is the tensor's principal value of largest size. A coupling is the size of eQVzz/h, for the isotope's tabulated quadrupole moment Q (Stone, IAEA, INDC(NDS)-0833, 2021). A site's number counts its element's sites in the structure's order.", "Spin–orbit coupling is left out, which can move the gradients at and beside Pt. In our tests it moved some heavy elements' by next to nothing, and Bi's in Bi₂Se₃ by over half.", "The gradients are those of the magnetic state, whose order, uneven filling of the orbitals or slight distortion can give a site a gradient or an asymmetry that the structure's symmetry forbids. Where it makes a site's atoms differ, the largest is given. An NQR line leaves out the hyperfine field of that order, which would split it.", "The remaining notes are on the crystal's structure and ground state.", "Without a U, r²SCAN can turn an insulating oxide or halide with moments into a metal.", "The magnetic orders were compared without spin–orbit coupling, which is strong on Pt, and can change which is lowest.", "r²SCAN can give a metal moments that are too large, or that the real one lacks, and can choose the wrong order."], "caution": "Some of these results are doubtful; see the notes after them.", "values": {"sites": {"Na": {"Vzz_1e21_V_per_m2": 0.61, "asymmetry": 0.86, "Vzz_axis": "at 83° to its shortest bond (to O)", "isotope": "23Na", "quadrupole_coupling_size_MHz": 1.53, "highest_NQR_line_MHz": 0.853}, "La": {"Vzz_1e21_V_per_m2": -9.66, "asymmetry": 0.17, "isotope": "139La", "quadrupole_coupling_size_MHz": 48.1, "highest_NQR_line_MHz": 10.3}, "Pt": {"Vzz_1e21_V_per_m2": null}, "O1": {"Vzz_1e21_V_per_m2": 10.6, "asymmetry": 0.23, "isotope": "17O", "quadrupole_coupling_size_MHz": 6.58, "highest_NQR_line_MHz": 1.95}, "O2": {"Vzz_1e21_V_per_m2": 10.1, "asymmetry": 0.61, "isotope": "17O", "quadrupole_coupling_size_MHz": 6.24, "highest_NQR_line_MHz": 1.76}, "O3": {"Vzz_1e21_V_per_m2": 9.93, "asymmetry": 0.33, "isotope": "17O", "quadrupole_coupling_size_MHz": 6.15, "highest_NQR_line_MHz": 1.81}}}, "structure": {"cell": {"a": 5.6, "b": 5.97, "c": 9.722, "beta": 124.45}, "sites": [["Na", "2a", 0, 0, 0], ["La", "4e", 0.2293, 0.0678, 0.7474], ["Pt", "2d", 0.5, 0, 0.5], ["O", "4e", 0.1552, 0.178, 0.4483], ["O", "4e", 0.2761, 0.7177, 0.4433], ["O", "4e", 0.3687, 0.039, 0.2656]], "relaxed_in": "r²SCAN", "starting_structure": "a calculated one from the Alexandria database"}, "ground_state": {"method": "r²SCAN", "program": "dft", "energy_above_hull_meV_per_atom": 2, "magnetic_order": "ferromagnetic", "kind_of_order_is_decided_in_this_method": false}, "notes_on_the_results": {"notes": ["In 10²¹ V/m², Vzz comes out as −19.0 (asymmetry 0.50) at Pt. That isn't given as a value, since it's what is left of large parts that cancel, on which our codes have disagreed.", "At La, O1, O2 and O3, a coarser mesh of k-points may change the gradient by up to a quarter, or by 0.04 × 10²¹ V/m² where it is small.", "Where the asymmetry is near 1, Vzz's sign and axis say little.", "The remaining notes are on the crystal's structure and ground state.", "The magnetic order is undecided, since the lowest states are too close to rank with confidence.", "Spin–orbit coupling takes the ground state's largest spin moment from 0.32 to 0.22 μB."]}, "run_times": {"this_property": ["r²SCAN single point with electric field gradients, 2 runs (20 atoms, spin-polarised): 69 s (672 k-points) and 94 s (336 k-points) on 16 vCPUs."]}}